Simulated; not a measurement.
{"fragment": "Si3H8", "formula": "Si3H8", "covered_by": "(EtCp)*, 5 in the cell, or 3.4 a nm²", "abbreviations": {"EtCp": "ethylcyclopentadienyl, C7H9"}, "face": "CoSi₂(111)", "about": "Part of a network of reactions for the thermal atomic layer deposition of CoSi2 on itself. The slab was cut from the crystal at rev-vdW-DF2's lattice (a = 5.349 Å), and is 10.7 Å thick, with its lowest 50% of atoms held and Si outermost. In rev-vdW-DF2 it had the lowest surface energy of 18 endings of 9 low-index faces that aren't polar, each in its smallest cell, at chemical potentials midway between those of the film's equilibria with its two neighbouring solids. In rev-vdW-DF2's tests of this slab with Cl, CO and an adatom, a finer k-mesh than the energies' moved an energy of adsorption by up to 0.02 eV (1.6%), a wider cell (where the site was the same) by 0.01 eV (1.2%), and more held layers by 0.09 eV (7.5%), where the percentages are of those energies' mean size.", "method": "Plane-wave PAW DFT in our DFT code. rev-vdW-DF2 made the structures and vibrations, from starts that learned potentials proposed, and r²SCAN+rVV10, optB88-vdW and RPBE are single points on those structures. optB88-vdW is close kin to rev-vdW-DF2, so their agreement shows little. RPBE has no dispersion, so it binds large fragments too weakly, to the slab and to each other. A star marks what is adsorbed. Energies are electronic, with no zero-point energy unless they say so. PET-MAD ran with D3 dispersion. The slab is Co48Si96, with its lowest 72 atoms held, in a cell of 1.49 nm² by 32.5 Å, with a dipole correction. Its k-mesh is 2×2 shifted for structures and 3×3 shifted for energies, which are extrapolated from a Gaussian smearing of 0.2 eV. Each energy had a search for lower electronic states. rev-vdW-DF2's also tested for a magnet, and the other methods have spin only where it found one. In a bond or a structure the slab's atoms are marked (s) and the layer's (l), and z is from the slab's highest atom under the layer alone. Atoms count as bonded within 1.22 times the sum of their covalent radii plus 0.1 Å, and hollows of different stacking aren't told apart. Wavenumbers are with the slab held still, so by the reduced mass the stretch of a bond to one of its atoms is too low, by up to about half where that atom is much the lighter. The layer is held still too, so the stretch of a heavy atom's bond to one of its light atoms can be several times too low. The layer's copies are spectators, and whatever the equation names is added to them. Every structure has that same count, which stay whole on the slab but are arranged anew, and its energy is taken against the layer alone, as its own search arranged it, which needn't be the lowest way. What is added can squeeze the spectators into the rest of a small cell, which can cost more than on a wide face at this coverage. Only a metal atom that is added, bare or in a complex, may bond to spectators, and not if one of its ligands is their like. Any other bond to one counts as another species, and so as another step. Whether such a layer would form, or last at a process's temperature, isn't tested here.", "the_layer_alone_in_rev-vdW-DF2": {"copies_by_their_bonds": {"C to 1 Co and 1 Si (×2); C to 1 Si": 1, "C to 1 Co and 1 Si; C to 1 Si (×2)": 1, "C to 1 Co; C to 1 Co and 1 Si; C to 1 Si": 1, "C to 1 Co; C to 1 Si (×2)": 1, "C to 1 Si": 1}}, "known_errors": ["Against 9 binding energies of H, O and small molecules on Ru, Rh and Ir, derived from measurements, the mean absolute error was 0.33 eV (29% of the mean size) in rev-vdW-DF2, 0.49 (43%) in r²SCAN+rVV10, 0.33 (29%) in optB88-vdW and 0.29 (25%) in RPBE. In rev-vdW-DF2, all of them were too strong. RPBE's error is mostly that of NH₃ and two alkanes, which it binds too weakly or not at all. In rev-vdW-DF2, 7 differences between them of over 0.2 eV (0.61 on average) were 25% off, and 100% had the right sign. So rev-vdW-DF2 missed our pass mark (0.2 eV and 25%, with differences under 50% off and 85% right in sign). Trends between faces are barely tested. No measured case had a halogen, a precursor or a large ligand, or was on Mo or a compound.", "That check is of clean faces. Among spectators only two values were checked, water's binding among O on Ru and CO's barrier to burning among O on Rh (with 0.44 of a layer, against the measured 0.5), and the mean absolute error was 0.18 eV (20% of the mean size) in rev-vdW-DF2, 0.33 (37%) in r²SCAN+rVV10, 0.18 (21%) in optB88-vdW and 0.27 (30%) in RPBE. These are too few for a pass.", "A lower arrangement may exist. A fragment that is no step's reactant has seldom had such a start.", "Of 161 random states and tops on covered faces, a search twice as long from another seed found one lower by over 0.1 eV for 29 (18%), by 1.12 eV at most, and only a higher one for 25. It found one for 1 of the 2 that had none.", "In 14 random cases with no spin in the narrower cells, VASP's r²SCAN+rVV10 gave the saddles' heights over their two ends within 0.008 eV of this program's on average (1.0% of their mean size), and 0.04 eV at worst."], "search": "The learned potential PET-MAD relaxed 56 starts, and then 32 changes to the lowest. The starts brought the free molecule down onto the layer or into a hole in it, or took its poses from the clean face, so a lower form may lie behind a barrier. Some were set aside, as it bonded to a spectator (3 starts); a spectator rose out of contact with the slab (2 starts). Another learned potential relaxed the lowest again. DFT relaxed 4 of the proposed structures.", "reaction": "Si3H8(g) → Si3H8*", "its_energy_eV": {"covered": {"rev-vdW-DF2": -0.45, "r²SCAN+rVV10": -0.44, "optB88-vdW": -0.63, "RPBE": 0.34, "range": "0.97 eV, 209% of their mean size (0.19 eV without RPBE)", "signs": "differ, but only by RPBE's"}, "clean": {"rev-vdW-DF2": -0.52, "r²SCAN+rVV10": -0.5, "optB88-vdW": -0.63, "RPBE": 0.28}}, "rise_from_the_clean_face_eV": {"rev-vdW-DF2": 0.07, "r²SCAN+rVV10": 0.06, "optB88-vdW": 0.0, "RPBE": 0.06, "range": "0.07 eV, of values near zero (0.07 eV without RPBE)", "signs": "too near zero to tell"}, "in_rev-vdW-DF2": {"bonded": "it lies clear of the slab", "bonded_on_the_clean_face": "no bond to the slab", "bonds_to_the_slab_Å": "none, and the nearest contact is 4.87 Å", "own_bonds_Å": {"Si1–H2": 1.5, "Si1–H3": 1.49, "Si1–H4": 1.49, "Si1–Si5": 2.35, "Si5–H6": 1.5, "Si5–H7": 1.49, "Si5–Si8": 2.34, "Si8–H9": 1.49, "Si8–H10": 1.49, "Si8–H11": 1.5}, "bader_charge_e": 0.01, "bader_charges_e": {"Si1": 1.93, "Si5": 1.29, "Si8": 1.92}, "work_function_eV": {"the_layer_alone": 3.71, "with_it": 3.79}, "wavenumbers_cm-1": "36 42 43 50 66 82 103 131 141 323 374 415 435 454 546 566 683 688 843 853 894 912 915 918 926 2122 2137 2142 2150 2152 2153 2155 2162", "to_the_nearest_spectators_Å": ["H7–H(l) 2.49", "H6–H(l) 2.86", "Si5–H(l) 2.97"], "structure_Å": "Si1 0.00 0.00 6.16; H2 -0.61 0.70 4.99; H3 1.44 0.37 6.23; H4 -0.66 0.49 7.41; Si5 -0.26 -2.34 6.02; H6 -1.54 -2.72 6.70; H7 -0.34 -2.78 4.60; Si8 1.51 -3.45 7.08; H9 2.81 -3.10 6.43; H10 1.58 -3.05 8.52; H11 1.33 -4.93 7.02; H(l) -0.85 -5.12 3.94; H(l) -3.81 -4.38 6.18; H(l) -2.32 -0.90 4.44"}, "notes": ["Some of the clean face's values are from a cell of another width."], "run_times": ["a search for a fragment's layers with the learned potential PET-MAD (272 atoms): 11,290 s on 16 vCPUs (AMD EPYC).", "anneals by molecular dynamics, and relaxations with a learned potential, and not DFT (224 atoms): 123 s on one shared H100.", "relaxations with a learned potential, and not DFT, 2 runs (224 to 235 atoms): 2 s each on one shared H100.", "rev-vdW-DF2 relaxation of a slab in our DFT code, 8 runs (224 to 235 atoms): 333 to 1,333 s each on 16 vCPUs (AMD EPYC, Intel Xeon).", "rev-vdW-DF2 single point on a slab in our DFT code, with a search for lower electronic states, 2 runs (224 to 235 atoms): 460 to 541 s each on 32 vCPUs (AMD EPYC, Intel Xeon).", "a search for a fragment's poses with the learned potential PET-MAD (155 atoms): 873 s on 16 vCPUs (AMD EPYC).", "a search for a fragment's poses among spectators with the learned potential PET-MAD (235 atoms): 1,940 s on 16 vCPUs (Intel Xeon).", "r²SCAN+rVV10 single point on a slab in our DFT code, with a search for lower electronic states, 2 runs (224 to 235 atoms): 291 to 300 s each on 32 vCPUs (Intel Xeon).", "optB88-vdW single point on a slab in our DFT code, with a search for lower electronic states, 2 runs (224 to 235 atoms): 61 to 86 s each on 32 vCPUs (AMD EPYC).", "RPBE single point on a slab in our DFT code, with a search for lower electronic states, 2 runs (224 to 235 atoms): 71 to 72 s each on 32 vCPUs (Intel Xeon).", "rev-vdW-DF2 single point on a slab in our DFT code, with a search for lower electronic states (224 atoms): 81 s on 16 vCPUs (Intel Xeon).", "rev-vdW-DF2 force constants of an adsorbate by finite differences in our DFT code, 2 runs (235 atoms): 1,340 to 2,439 s each on 16 vCPUs (Intel Xeon)."]}